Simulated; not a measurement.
{"formula": "KSeBr3", "space_group": "P2_1/m", "property": "spin–orbit splittings at the band edges", "method": {"name": "r²SCAN with spin–orbit coupling", "program": "dft", "known_error": "In our tests on 11 semiconductors with no atom heavier than tellurium, r²SCAN's split-off energies were typically 5% under the measured ones (in Carrier and Wei, arXiv:cond-mat/0403409), while its gaps are usually too narrow, and its spin splittings have had only one test against measurement (Sakano et al., arXiv:1205.3005)."}, "notes": ["The bands, and so the gap, were made self-consistent with spin–orbit coupling, with no atom moved.", "The crystal has an inversion, which with time reversal keeps every level twofold, so no band's spins are split.", "Coordinates of k are in the reciprocal axes of the conventional cell.", "The remaining notes are on the crystal's structure and ground state.", "The gap of a halide in r²SCAN+rVV10 is typically 25 to 35% too narrow, by our tests."], "caution": "The crystal's structure or ground state is in some doubt; see the notes after the results.", "values": {"r²SCAN_gap_without_the_coupling_eV": 2.03, "r²SCAN_gap_with_the_coupling_eV": 2.0, "valence_top_at": "near k = (0.49, 0, −0.05)", "conduction_bottom_at": "zone-boundary point k = (0, 0, 0.5)", "valence_spin_splitting_meV": 0, "valence_spin_splitting_coefficient_α_eV_Å": 0, "conduction_split_off_energy_eV": 0.1, "conduction_spin_splitting_meV": 0, "conduction_spin_splitting_coefficient_α_eV_Å": 0}, "structure": {"cell": {"a": 5.046, "b": 8.397, "c": 7.52, "beta": 96.14}, "sites": [["K", "2e", 0.2258, 0.25, 0.6572], ["Se", "2a", 0, 0, 0], ["Br", "2e", 0.7363, 0.25, 0.0886], ["Br", "4f", 0.2709, 0.4999, 0.314]], "relaxed_in": "r²SCAN+rVV10", "starting_structure": "a calculated one from the Alexandria database"}, "ground_state": {"method": "r²SCAN+rVV10", "program": "dft", "energy_above_hull_meV_per_atom": 70, "magnetic_order": "none"}, "notes_on_the_results": {"notes": ["Without the coupling, the conduction edge at the zone-boundary point k = (0, 0, 0.5) has three levels within 165 meV. With it, the second pair of levels there lies 155 meV higher than the first, and the third 203 meV higher. That fits one threefold level which the crystal field has split, with a split-off energy of 101 meV, though the levels' orbitals weren't examined.", "Without the coupling, the valence edge isn't a threefold level that lies clear of the other bands, so it gets no split-off energy.", "The remaining notes are on the crystal's structure and ground state.", "Learned potentials relaxed some other structures of this formula and put them higher, and DFT didn't calculate them, so one may still be lower."]}, "run_times": {"this_property": ["r²SCAN single point, 2 runs (10 atoms): 13 s (36 k-points) and 23 s (144 k-points) on 4 vCPUs (Intel Xeon).", "r²SCAN single point with band energies (10 atoms, 36 k-points, bands at 95 k-points): 16 s on 16 vCPUs (Intel Xeon).", "r²SCAN single point with band energies, 2 runs (10 atoms, 36 k-points): 11 s (bands at 11 k-points) and 20 s (bands at 29 k-points) on 4 vCPUs (Intel Xeon).", "r²SCAN+SOC single point with band energies (10 atoms, 36 k-points, with a search for the band edges over many further k-points): 10 s on 16 vCPUs (Intel Xeon).", "Together these used 11 vCPU-minutes."]}}